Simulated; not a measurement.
{"title": "Co-reactant's ligand exchange, on α-cristobalite SiO₂(101) with 4.9 single silanols per nm²: first VOCl₃ binds at O–H and loses Cl as HCl; and in this step NH₃ replaces the grafted group's Cl with NH₂, releasing HCl", "sort": "co-reactant's ligand exchange", "process": "Steps of this sort occur in a co-reactant's half-cycle of atomic layer deposition. These molecules and this surface are one of many combinations that were calculated for comparison, and need not be a working process.", "equation": "O–VOCl₂* + NH₃ → O–VOCl(NH₂)* + HCl", "notation": "A star marks what is bound to the surface. The atoms before a grafted atom count the surface's hydrogens that its ligands have taken, and it may be bonded to more.", "surface": "α-cristobalite SiO₂(101) with 4.9 single silanols per nm², carrying the product of O–H* + VOCl₃ → O–VOCl₂* + HCl. Its V atom is bonded to one O of the face's own", "molecules": ["VOCl₃, trichlorooxovanadium", "NH₃, ammonia", "HCl, hydrogen chloride"], "series": [{"series": "on α-cristobalite SiO₂(101) with 4.9 single silanols per nm²: first a precursor of V binds at O–H and loses Cl as HCl; and in this step NH₃ replaces the grafted group's Cl with NH₂, releasing HCl", "what_changes": "the rest of the precursor", "here": "VOCl₃"}, {"series": "on α-cristobalite SiO₂(101) with 4.9 single silanols per nm²: first VOCl₃ binds at O–H and loses Cl as HCl; and in this step HY replaces the grafted group's Cl with Y, releasing HCl", "what_changes": "the molecule HY", "here": "NH₃"}], "method": {"slab": "The slab was cut from the bulk crystal, with two sheets of tetrahedra. Its lowest layers are held at the bulk's places, and their cut bonds are capped with H. Its top was annealed with the learned potential PET-MAD-S 1.6, and r²SCAN+rVV10 then chose among several forms. The cell has r²SCAN+rVV10's own lattice constants. For this record DFT relaxed all but the 40 held atoms of the slab's 115 (VSi₃₂H₁₅O₆₅Cl₂), in a periodic cell of 12.86 by 12.86 Å at 99° (1.63 nm²) that is 25 Å high.", "dft": "Plane-wave PAW DFT in our DFT code, with a cutoff of 540 eV (around which the plane waves fade out), the Γ point alone, Gaussian smearing of 0.01 eV and a dipole correction. Each gas is one molecule in a box, at the same cutoff. Structures were converged on r²SCAN+rVV10's own forces, to 0.03 eV/Å unless a doubt says otherwise, by our optimiser, in which a learned potential only chooses the next point. Each energy is then a single point with a search for lower electronic states, magnetic ones included. The values in HSE06-D3(BJ), rev-vdW-DF2, RPBE and ωB97M-V are such single points on r²SCAN+rVV10's structures, and not those methods' own minima or saddles. RPBE has no dispersion term, so can put a state that dispersion binds, as it does a large adsorbed molecule, far too high.", "search": "Paths were searched with the potential PET-MAD (PET-MAD-S 1.6, learned from r²SCAN without spin), with D3(BJ) added. From 4 choices of reacting atoms it relaxed 190 poses with the bonds half made, tried to climb from 27 of them to saddles, and drove the bonds from 20 other starts, and found 19 paths, repeats included. The choices were of these sorts: at the grafted V, with the molecule's hydrogen going straight to the Cl; at the grafted V, with the molecule's proton passed on by an OH bonded to one Si. A second learned potential made 147 further searches for saddles and relaxed 200 poses of the adsorbed gas. 6 of the lowest paths were then tried in DFT. The record gives one that runs downhill from the gas if there is one, and otherwise the lowest, preferring those without side reactions. Each saddle has a negative curvature in DFT, and was followed down on both sides. A lower path, or another reaction altogether, may exist. Any barrier between the gas and the path's start wasn't searched for in DFT.", "clusters": "A value “on a cluster” is the slab's in ωB97M-V, plus the named method's less ωB97M-V's on H8Cl2NO3SiV, which is cut from each structure around the reacting atoms, with H on its 4 cut bonds. A gas is its own cluster. Those runs are our DFT code's, all-electron and scalar-relativistic, with the functionals in x2c-TZVPPall with added diffuse functions, and with no counterpoise correction. CCSD(T) is on restricted Hartree–Fock orbitals, with a frozen core and frozen natural orbitals, in x2c-TZVPPall, and MP2 adds the step to x2c-QZVPPall with diffuse functions, without extrapolating. Whatever the cluster leaves out, such as most of a molecule's binding by dispersion, stays the hybrid's. As a test of the cut, the change from r²SCAN+rVV10 to ωB97M-V in the barrier differs by 0.04 eV between cluster and slab, or 3% of that value.", "zero_point_terms": "They are harmonic, from the vibrations of 12 atoms at and around the reacting bonds, with all the others held. Each is for r²SCAN+rVV10's own states, and needn't suit a method whose value is between others.", "warnings": "The optimiser's points go through the program's interface for dynamics, which can warn of a trajectory's energy whenever the search jumps to an unrelated structure. A real change of electronic state at a given structure shows against its single point, and is then listed as a doubt."}, "known_errors": ["This sort of step missed our check against measurements. Against 4 measured apparent activation energies, of silanes with silica's OH and of water with Al–CH₃, with zero-point terms added, r²SCAN+rVV10 was off by 0.27 eV on average (31% of their mean size), and too low in 2. On the same structures the error was 0.26 eV (30%) in HSE06-D3(BJ), 0.28 eV (33%) in rev-vdW-DF2, 0.48 eV (56%) in RPBE. Of 5 differences over 0.3 eV between those cases, r²SCAN+rVV10 had the right sign in 3, and was off by 0.45 eV (55%) on average. One reference was measured in supercritical CO₂, and one is our slope through two measured rates. No barrier of a metal precursor, or on a nitride, was checked. As a rough test of energies, one molecule's ligand exchanges in r²SCAN+rVV10 released this share of a whole cycle's measured heat, which includes the film's condensation: 72% for Al₂O₃.", "In 97 random steps of this kind, searched with one potential, a second search with twice the tries found a path more than 0.1 eV lower, or one with no barrier, in 16, where barriers averaged 0.9 eV. Three slower ones hadn't ended, and neither search can find a mechanism that wasn't among its routes.", "On our structures, mostly of non-metals, VASP's single points repeated 133 of r²SCAN+rVV10's barriers to 0.008 eV on average (1% of their mean size), and 159 reaction energies to 0.012 eV (1%). A finer k-mesh moved such values by under 0.01 eV on average (under 1%), and by 0.17 eV at most.", "Energies are electronic ones, extrapolated to no smearing, with no zero-point, thermal or entropy terms and no spin–orbit coupling. They hold for this slab and coverage, and the slab's size wasn't varied for this case."], "reacting_bonds": {"site_and_mechanism": "at the grafted V, with the molecule's proton passed on by an OH bonded to one Si", "bonds_to_form": ["V112–N116", "H117–O97", "H101–Cl114"], "bonds_to_break": ["N116–H117", "O97–H101"], "bonds_free_to_break_or_stay": ["V112–Cl114"]}, "outcome": "One saddle was found on the path. The path's largest rise is from the adsorbed complex to the products apart.", "values": [{"quantity": "barrier", "definition": "The energy of the saddle less that of the adsorbed complex. The path itself starts 0.05 eV above the latter, and no barrier between those two was calculated.", "eV": {"r²SCAN+rVV10": 1.17, "CCSD(T) on a cluster": null, "HSE06-D3(BJ)": 1.13, "rev-vdW-DF2": 1.1, "RPBE": 1.28, "ωB97M-V": 1.28}, "agreement": "The slab's 4 methods with dispersion span 0.18 eV, or 15% of r²SCAN+rVV10's value.", "zero_point_term_to_add_eV": {"r²SCAN+rVV10": -0.28}}, {"quantity": "saddle's energy from the gas", "definition": "The energy of the saddle less that of the reactants apart. It's negative where the saddle lies below the gas's level.", "eV": {"r²SCAN+rVV10": 0.24, "CCSD(T) on a cluster": null, "HSE06-D3(BJ)": 0.25, "rev-vdW-DF2": 0.27, "RPBE": 0.96, "ωB97M-V": 0.42}, "agreement": "The slab's 4 methods with dispersion agree on the sign, and span 0.18 eV, or 75% of r²SCAN+rVV10's value. RPBE, without dispersion, has the same sign as r²SCAN+rVV10.", "zero_point_term_to_add_eV": {"r²SCAN+rVV10": -0.13}}, {"quantity": "reverse barrier", "definition": "The energy of the saddle less that of the path's end.", "eV": {"r²SCAN+rVV10": 0.18, "CCSD(T) on a cluster": null, "HSE06-D3(BJ)": 0.26, "rev-vdW-DF2": 0.2, "RPBE": 0.38, "ωB97M-V": 0.39}, "agreement": "The slab's 4 methods with dispersion span 0.21 eV, or 117% of r²SCAN+rVV10's value.", "zero_point_term_to_add_eV": {"r²SCAN+rVV10": -0.11}}, {"quantity": "largest rise", "definition": "Each method's own largest rise from one state to a later one, between the reactants and the products, among the states that it calculated. In r²SCAN+rVV10 it's from the adsorbed complex to the products apart.", "eV": {"r²SCAN+rVV10": 1.51, "CCSD(T) on a cluster": null, "HSE06-D3(BJ)": 1.38, "rev-vdW-DF2": 1.36, "RPBE": 1.28, "ωB97M-V": 1.32}, "agreement": "The slab's 4 methods with dispersion span 0.19 eV, or 13% of r²SCAN+rVV10's value.", "zero_point_term_to_add_eV": {"r²SCAN+rVV10": -0.24}}, {"quantity": "adsorption energy", "definition": "The energy of the adsorbed complex less that of the reactants apart. It's negative where the gas binds, before it reacts. Only places near the reacting sites were searched.", "eV": {"r²SCAN+rVV10": -0.93, "CCSD(T) on a cluster": null, "HSE06-D3(BJ)": -0.88, "rev-vdW-DF2": -0.83, "RPBE": -0.32, "ωB97M-V": -0.86}, "agreement": "The slab's 4 methods with dispersion agree on the sign, and span 0.10 eV, or 11% of r²SCAN+rVV10's value. RPBE, without dispersion, has the same sign as r²SCAN+rVV10.", "zero_point_term_to_add_eV": {"r²SCAN+rVV10": 0.15}}, {"quantity": "reaction energy", "definition": "The energy of the products apart less that of the reactants apart. It's negative where the step releases energy. The surface after was relaxed from this path's end, and may not be in its lowest form.", "eV": {"r²SCAN+rVV10": 0.58, "CCSD(T) on a cluster": null, "HSE06-D3(BJ)": 0.5, "rev-vdW-DF2": 0.54, "RPBE": 0.6, "ωB97M-V": 0.46}, "agreement": "The slab's 4 methods with dispersion agree on the sign, and span 0.12 eV, or 21% of r²SCAN+rVV10's value. RPBE, without dispersion, has the same sign as r²SCAN+rVV10.", "zero_point_term_to_add_eV": {"r²SCAN+rVV10": -0.08}}, {"quantity": "reaction energy to the lowest product found", "definition": "The same equation's energy, to the lowest product of a separate search over sites and conformers, which a learned potential proposed and DFT relaxed. No path to that product was calculated. This case's series take this value. Its route or site, before it relaxed: at the grafted V, with the molecule's hydrogen going straight to the Cl. In it V112 is bonded to O113, O105, N116 and Cl115; N116 is bonded to H119, H118 and V112.", "eV": {"r²SCAN+rVV10": 0.37, "HSE06-D3(BJ)": 0.35, "rev-vdW-DF2": 0.37, "RPBE": 0.57, "ωB97M-V": 0.31}, "agreement": "The slab's 4 methods with dispersion agree on the sign, and span 0.06 eV, or 16% of r²SCAN+rVV10's value. RPBE, without dispersion, has the same sign as r²SCAN+rVV10."}, {"quantity": "reaction energy before anything leaves", "definition": "The energy of the path's end less that of the reactants apart.", "eV": {"r²SCAN+rVV10": 0.06, "CCSD(T) on a cluster": null, "HSE06-D3(BJ)": -0.01, "rev-vdW-DF2": 0.07, "RPBE": 0.58, "ωB97M-V": 0.03}, "agreement": "The slab's 4 methods with dispersion lie on both sides of zero, and span 0.08 eV. RPBE, without dispersion, has the same sign as r²SCAN+rVV10.", "zero_point_term_to_add_eV": {"r²SCAN+rVV10": -0.02}}, {"quantity": "desorption energy of what leaves", "definition": "The energy of the products apart less that of the path's end. It includes the surface's relaxation afterwards, and no barrier to it was searched for.", "eV": {"r²SCAN+rVV10": 0.51, "CCSD(T) on a cluster": null, "HSE06-D3(BJ)": 0.51, "rev-vdW-DF2": 0.46, "RPBE": 0.02, "ωB97M-V": 0.43}, "agreement": "The slab's 4 methods with dispersion agree on the sign, and span 0.08 eV, or 16% of r²SCAN+rVV10's value.", "zero_point_term_to_add_eV": {"r²SCAN+rVV10": -0.06}}], "rate_constants": {"about": "log₁₀ of rates in s⁻¹ over one saddle at one site, by harmonic transition-state theory. Each takes its method's energies, and r²SCAN+rVV10's quantum vibrations of the atoms that the zero-point terms cover, with those under 50 cm⁻¹ raised to that. The spread is that of the methods with dispersion. It isn't the whole error, since tunnelling, other paths, anharmonic motion and the other atoms' entropy are left out. None is given where a barrier is too low for the theory, or from a molecule that the method binds by under 3kT. They haven't been checked against measurements, and aren't rates of growth or etching.", "tables": [{"of": "From the gas over the saddle. It's for a free site and an ideal gas at 1 Torr, and holds while adsorbed molecules mostly desorb again. None is given where they would mostly fill the site. The products lie above this saddle, so the whole step can be far slower.", "rates": [{"celsius": 100, "log10_per_second": {"r²SCAN+rVV10": 0.3, "HSE06-D3(BJ)": 0.2, "rev-vdW-DF2": -0.2, "RPBE": -9.5, "ωB97M-V": -2.2}, "spread_in_decades": 2.5}, {"celsius": 200, "log10_per_second": {"r²SCAN+rVV10": 0.5, "HSE06-D3(BJ)": 0.4, "rev-vdW-DF2": 0.1, "RPBE": -7.2, "ωB97M-V": -1.5}, "spread_in_decades": 2.0}, {"celsius": 300, "log10_per_second": {"r²SCAN+rVV10": 0.6, "HSE06-D3(BJ)": 0.6, "rev-vdW-DF2": 0.4, "RPBE": -5.7, "ωB97M-V": -1.0}, "spread_in_decades": 1.6}, {"celsius": 400, "log10_per_second": {"r²SCAN+rVV10": 0.8, "HSE06-D3(BJ)": 0.7, "rev-vdW-DF2": 0.5, "RPBE": -4.7, "ωB97M-V": -0.6}, "spread_in_decades": 1.4}]}, {"of": "From the adsorbed complex over the saddle. The molecule can desorb instead, so this doesn't rank gases by how readily they react. The products lie above this saddle, so the whole step can be far slower.", "rates": [{"celsius": 100, "log10_per_second": {"r²SCAN+rVV10": 0.7, "HSE06-D3(BJ)": 1.3, "rev-vdW-DF2": 1.6, "RPBE": -0.8, "ωB97M-V": -0.8}, "spread_in_decades": 2.4}, {"celsius": 200, "log10_per_second": {"r²SCAN+rVV10": 3.2, "HSE06-D3(BJ)": 3.7, "rev-vdW-DF2": 4.0, "RPBE": 2.0, "ωB97M-V": 2.0}, "spread_in_decades": 2.0}, {"celsius": 300, "log10_per_second": {"r²SCAN+rVV10": 4.9, "HSE06-D3(BJ)": 5.3, "rev-vdW-DF2": 5.5, "RPBE": 3.9, "ωB97M-V": 3.9}, "spread_in_decades": 1.6}, {"celsius": 400, "log10_per_second": {"r²SCAN+rVV10": 6.1, "HSE06-D3(BJ)": 6.4, "rev-vdW-DF2": 6.6, "RPBE": null, "ωB97M-V": 5.2}, "spread_in_decades": 1.4}]}, {"of": "Backwards from the path's end over the saddle. The molecule can desorb instead, so this doesn't rank gases by how readily they react.", "rates": [{"celsius": 100, "log10_per_second": {"r²SCAN+rVV10": 11.2, "HSE06-D3(BJ)": 10.1, "rev-vdW-DF2": 10.9, "RPBE": null, "ωB97M-V": 8.3}, "spread_in_decades": 2.9}, {"celsius": 200, "log10_per_second": {"r²SCAN+rVV10": 11.4, "HSE06-D3(BJ)": 10.5, "rev-vdW-DF2": 11.1, "RPBE": null, "ωB97M-V": 9.1}, "spread_in_decades": 2.3}, {"celsius": 300, "log10_per_second": {"r²SCAN+rVV10": 11.5, "HSE06-D3(BJ)": 10.8, "rev-vdW-DF2": 11.3, "RPBE": null, "ωB97M-V": 9.6}, "spread_in_decades": 1.9}, {"celsius": 400, "log10_per_second": {"r²SCAN+rVV10": 11.6, "HSE06-D3(BJ)": 11.0, "rev-vdW-DF2": 11.4, "RPBE": null, "ωB97M-V": 9.9}, "spread_in_decades": 1.7}]}]}, "notes": ["CCSD(T) on a cluster gave no energy for the surface before the step, the saddle, the path's end, the adsorbed complex and the surface after the step. Its T₁ diagnostic of 0.029 is too large for one reference to be trusted."], "states": {"about": "All of these are r²SCAN+rVV10's, unless a key names another method. An atom's number is its place in the cell, and a bonded neighbour is any atom within about 1.3 times the sum of the covalent radii, which at a saddle can be a mere contact. Energies count from the surface before the step, with any arriving gas far away. An imaginary wavenumber is from DFT's curvature along a direction that the optimiser's model gave, so its size is a lower limit. Stiff vibrations are the harmonic ones above 1300 cm⁻¹, of the atoms around the reacting bonds alone. A slab's gap and edges are those of the whole thin slab at its k-points, surface states and underside included, so they aren't the material's own. Where a molecule has no bound empty level, its LUMO is a state of its box. The dipole is the whole cell's, and is positive where its positive end is on top.", "in_order": [{"state": "the surface before the step", "is": "a minimum", "lengths_Å": {"H101–Cl114": 4.19, "O97–H101": 0.96, "V112–Cl114": 2.16}, "stiff_vibrations_per_cm": [3785], "bonded_neighbours_Å": {"O97": "H101 0.96, Si73 1.62", "H101": "O97 0.96", "V112": "O113 1.57, O105 1.73, Cl115 2.14, Cl114 2.16", "Cl114": "V112 2.16"}, "bader_charges_e": {"O97": -1.45, "H101": 0.62, "V112": 2.13, "Cl114": -0.49}, "gap_eV": {"r²SCAN+rVV10": 3.23, "HSE06-D3(BJ)": 4.54}, "band_edges_from_the_vacuum_eV": {"r²SCAN+rVV10": {"highest_filled": -8.24, "lowest_empty": -5.01}, "HSE06-D3(BJ)": {"highest_filled": -9.13, "lowest_empty": -4.6}}, "dipole_e_Å": -0.06}, {"state": "the arriving gas", "is": "a molecule of NH₃", "lengths_Å": {"N116–H117": 1.01}, "stiff_vibrations_per_cm": [1670, 1671, 3475, 3592, 3594], "bonded_neighbours_Å": {"N116": "H119 1.01, H117 1.01, H118 1.01", "H117": "N116 1.01"}, "bader_charges_e": {"N116": -1.05, "H117": 0.35}, "homo_lumo_gap_eV": {"r²SCAN+rVV10": 6.23, "HSE06-D3(BJ)": 6.76}}, {"state": "the adsorbed complex", "is": "a minimum off the path, the lowest that was found with the gas whole, which may lie at another site", "energy_eV": -0.93, "lengths_Å": {"N116–H117": 1.02, "N116–V112": 2.18, "H117–V112": 2.63}, "stiff_vibrations_per_cm": [1648, 1670, 3357, 3463, 3569, 3717], "bonded_neighbours_Å": {"V112": "O113 1.58, O105 1.80, N116 2.18, Cl115 2.20, Cl114 2.22", "N116": "H119 1.01, H118 1.02, H117 1.02, V112 2.18", "H117": "N116 1.02"}, "bader_charges_e": {"V112": 2.16, "N116": -1.14, "H117": 0.46, "sum over the atoms from the gas": 0.17}, "gap_eV": {"r²SCAN+rVV10": 2.47, "HSE06-D3(BJ)": 3.56}, "dipole_e_Å": -0.36}, {"state": "the path's start", "is": "a minimum", "energy_eV": -0.89, "lengths_Å": {"V112–N116": 2.13, "H117–O97": 2.24, "H101–Cl114": 2.14, "N116–H117": 1.02, "O97–H101": 0.97, "V112–Cl114": 2.35}}, {"state": "the saddle", "is": "a saddle", "energy_eV": 0.24, "lengths_Å": {"V112–N116": 1.92, "H117–O97": 1.18, "H101–Cl114": 1.51, "N116–H117": 1.31, "O97–H101": 1.25, "V112–Cl114": 3.84}, "angles_deg": {"H117–N116–V112": 112, "Cl114–V112–N116": 65, "N116–H117–O97": 172, "H101–O97–H117": 95, "O97–H101–Cl114": 167, "V112–Cl114–H101": 70}, "imaginary_wavenumber_per_cm": 955, "stiff_vibrations_per_cm": [1338, 1537, 1633, 3252, 3526], "bonded_neighbours_Å": {"O97": "H117 1.18, H101 1.25, Si73 1.62", "H101": "O97 1.25, Cl114 1.51", "V112": "O113 1.56, O105 1.75, N116 1.92, Cl115 2.14", "Cl114": "H101 1.51", "N116": "H119 1.02, H118 1.03, H117 1.31, V112 1.92", "H117": "O97 1.18, N116 1.31"}, "bader_charges_e": {"O97": -1.46, "H101": 0.54, "V112": 2.16, "Cl114": -0.63, "N116": -1.26, "H117": 0.6}, "gap_eV": {"r²SCAN+rVV10": 2.28, "HSE06-D3(BJ)": 3.39}, "dipole_e_Å": -0.23}, {"state": "the path's end", "is": "a minimum", "energy_eV": 0.06, "lengths_Å": {"V112–N116": 1.84, "H117–O97": 0.98, "H101–Cl114": 1.32, "N116–H117": 1.84, "O97–H101": 1.71, "V112–Cl114": 4.15}, "stiff_vibrations_per_cm": [1531, 2392, 3292, 3324, 3569], "bonded_neighbours_Å": {"O97": "H117 0.98, Si73 1.63", "H101": "Cl114 1.32", "V112": "O113 1.56, O105 1.78, N116 1.84, Cl115 2.15", "Cl114": "H101 1.32", "N116": "H119 1.01, H118 1.03, V112 1.84", "H117": "O97 0.98"}, "bader_charges_e": {"O97": -1.48, "H101": 0.41, "V112": 2.15, "Cl114": -0.42, "N116": -1.24, "H117": 0.64}, "gap_eV": {"r²SCAN+rVV10": 3.57, "HSE06-D3(BJ)": 4.74}, "dipole_e_Å": -0.23}, {"state": "the surface after the step", "is": "a minimum", "lengths_Å": {"V112–N116": 1.83, "H117–O97": 0.97, "N116–H117": 1.98}, "stiff_vibrations_per_cm": [1535, 3365, 3583, 3595], "bonded_neighbours_Å": {"O97": "H117 0.97, Si73 1.61", "V112": "O113 1.57, O105 1.77, N116 1.83, Cl115 2.16", "N116": "H119 1.01, H118 1.02, V112 1.83", "H117": "O97 0.97"}, "bader_charges_e": {"O97": -1.48, "V112": 2.15, "N116": -1.22, "H117": 0.63}, "gap_eV": {"r²SCAN+rVV10": 3.57, "HSE06-D3(BJ)": 4.72}, "band_edges_from_the_vacuum_eV": {"r²SCAN+rVV10": {"highest_filled": -7.8, "lowest_empty": -4.23}, "HSE06-D3(BJ)": {"highest_filled": -8.46, "lowest_empty": -3.74}}, "dipole_e_Å": -0.09}, {"state": "the leaving gas", "is": "a molecule of HCl", "lengths_Å": {"H101–Cl114": 1.28}, "stiff_vibrations_per_cm": [2969], "bonded_neighbours_Å": {"H101": "Cl114 1.28", "Cl114": "H101 1.28"}, "bader_charges_e": {"H101": 0.29, "Cl114": -0.29}, "homo_lumo_gap_eV": {"r²SCAN+rVV10": 7.77, "HSE06-D3(BJ)": 8.29}}]}, "structures": {"about": "Positions in Å of the reacting groups and the atoms that hold them, with the vacuum along +z. The slab is periodic in its plane, so two bonded atoms may be printed a cell apart. The minima and saddles are r²SCAN+rVV10's.", "the path's start": "Si73 4.92 7.40 12.36; O97 5.11 7.95 13.88; H101 4.38 8.39 14.33; O105 4.91 11.80 14.31; V112 5.51 10.97 15.74; O113 5.25 11.83 17.02; Cl114 3.56 9.67 15.84; Cl115 7.66 11.42 15.34; N116 6.36 9.10 16.30; H117 6.59 8.61 15.43; H118 7.23 9.22 16.81; H119 5.72 8.51 16.82", "the saddle": "Si73 4.83 7.43 12.40; O97 4.77 8.06 13.89; H101 3.76 8.44 14.53; O105 5.04 11.61 14.24; V112 6.02 11.05 15.57; O113 5.30 11.37 16.92; Cl114 2.78 8.99 15.53; Cl115 7.96 11.95 15.53; N116 6.27 9.15 15.53; H117 5.54 8.58 14.60; H118 7.23 8.88 15.25; H119 6.02 8.70 16.40", "the path's end": "Si73 4.84 7.42 12.40; O97 4.71 8.00 13.91; H101 3.36 8.47 14.85; O105 5.03 11.61 14.25; V112 5.97 11.17 15.69; O113 5.11 11.41 16.97; Cl114 2.49 8.90 15.75; Cl115 7.81 12.28 15.74; N116 6.36 9.37 15.71; H117 5.39 8.50 14.41; H118 7.22 9.02 15.26; H119 6.13 8.82 16.53"}, "run_times": ["search for the lowest product with the learned potential PET-MAD and D3(BJ), 2 runs (117 to 119 atoms): 307 to 332 s each on 16 vCPUs (AMD EPYC, Intel Xeon).", "first guesses at the step's saddles with the learned potential PET-MAD and D3(BJ), 2 runs (117 to 119 atoms): 259 to 385 s each on 16 vCPUs (AMD EPYC, Intel Xeon).", "relaxations with a learned potential, and not DFT, 3 runs (115 to 119 atoms): 31 to 65 s each on one shared H100.", "checks of the proposed structures with the learned potential PET-MAD and D3(BJ), 3 runs (117 to 119 atoms): 27 to 331 s each on 8 vCPUs (AMD EPYC, Intel Xeon).", "r²SCAN+rVV10 relaxation in our DFT code, with the learned potential PET-MAD choosing the steps, 16 runs (112 to 119 atoms): 32 to 212 s each on 16 vCPUs (AMD EPYC, Intel Xeon).", "r²SCAN+rVV10 single point in our DFT code, with a search for lower electronic states, 19 runs (112 to 119 atoms): 43 to 433 s each on 16 vCPUs (AMD EPYC, Intel Xeon).", "r²SCAN+rVV10 relaxation of a molecule in our DFT code, with the learned potential PET-MAD choosing the steps, 3 runs (2 to 5 atoms): 14 to 27 s each on 8 vCPUs (AMD EPYC, Intel Xeon).", "r²SCAN+rVV10 single point of a molecule in our DFT code, with a search for lower electronic states, 3 runs (2 to 5 atoms): 18 to 47 s each on 8 vCPUs (AMD EPYC, Intel Xeon).", "search for the step's paths with the learned potential PET-MAD and D3(BJ) (119 atoms): 5,703 s on 16 vCPUs (AMD EPYC).", "searches for saddles and their ends with a learned potential, and not DFT, 3 runs (119 atoms): 20 to 152 s each on one shared H100.", "turning groups about their bonds, with no energies: 2 s on 4 vCPUs (AMD EPYC).", "r²SCAN+rVV10 search for saddles and their ends in our DFT code, with the learned potential PET-MAD choosing the steps (119 atoms): 1,136 s on 16 vCPUs (AMD EPYC).", "rev-vdW-DF2 single point in our DFT code, with a search for lower electronic states, 2 runs (115 to 117 atoms): 38 to 65 s each on 16 vCPUs (AMD EPYC, Intel Xeon).", "RPBE single point in our DFT code, with a search for lower electronic states, 2 runs (115 to 117 atoms): 23 to 25 s each on 16 vCPUs (AMD EPYC).", "HSE06-D3(BJ) single point in our DFT code, with a search for lower electronic states (117 atoms): 14 s on one H100.", "ωB97M-V single point in our DFT code, with a search for lower electronic states (117 atoms): 28 s on one H100.", "rev-vdW-DF2 single point of a molecule in our DFT code, with a search for lower electronic states, 2 runs (2 to 4 atoms): 10 to 11 s each on 8 vCPUs (AMD EPYC).", "RPBE single point of a molecule in our DFT code, with a search for lower electronic states, 2 runs (2 to 4 atoms): 6 to 29 s each on 8 vCPUs (AMD EPYC, Intel Xeon).", "HSE06-D3(BJ) single point of a molecule in our DFT code, with a search for lower electronic states, 2 runs (2 to 4 atoms): 10 to 11 s each on 8 vCPUs (AMD EPYC).", "ωB97M-V single point of a molecule in our DFT code, with a search for lower electronic states, 2 runs (2 to 4 atoms): 27 to 31 s each on 8 vCPUs (AMD EPYC).", "HSE06-D3(BJ) single point in our DFT code, with a search for lower electronic states (115 atoms): 13 s on one H200.", "ωB97M-V single point in our DFT code, with a search for lower electronic states (115 atoms): 25 s on one H200.", "rev-vdW-DF2 single points on 4 structures in our DFT code, with a search for lower electronic states (119 atoms): 416 s on 16 vCPUs (Intel Xeon).", "RPBE single points on 4 structures in our DFT code, with a search for lower electronic states (119 atoms): 198 s on 16 vCPUs (Intel Xeon Platinum 8488C).", "HSE06-D3(BJ) single points on 4 structures in our DFT code, with a search for lower electronic states (119 atoms): 72 s on one H100.", "ωB97M-V single points on 4 structures in our DFT code, with a search for lower electronic states (119 atoms): 149 s on one H100.", "r²SCAN+rVV10 force constants by finite differences in our DFT code, 5 runs (115 to 119 atoms): 652 to 2,160 s each on 16 vCPUs (AMD EPYC, Intel Xeon, Intel Xeon 6975P-C).", "r²SCAN+rVV10 force constants by finite differences in our DFT code, 2 runs (2 to 4 atoms): 24 to 44 s each on 8 vCPUs (AMD EPYC).", "single points of a molecule or a capped cluster in HSE06-D3(BJ), ωB97M-V, r²SCAN+rVV10, in a triple-zeta basis, in our DFT code, 7 runs (2 to 16 atoms): 3 to 47 s each on 8 vCPUs (AMD EPYC, AMD EPYC 9755, Intel Xeon).", "CCSD(T) of a molecule or a capped cluster in a triple-zeta basis, with MP2 in a quadruple-zeta one, in our DFT code, 5 runs (12 to 16 atoms): 61 to 161 s each on 16 vCPUs (AMD EPYC, Intel Xeon, Intel Xeon 6975P-C).", "CCSD(T) of a molecule or a capped cluster in a triple-zeta basis, with MP2 in a quadruple-zeta one, in our DFT code, 2 runs (2 to 4 atoms): 2 to 6 s each on 8 vCPUs (AMD EPYC, AMD EPYC 9755)."]}